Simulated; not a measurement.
{"formula": "TiCu2Au", "space_group": "F-43m", "property": "Bader charges", "method": {"name": "r²SCAN, with Bader's analysis of the density", "program": "our DFT code", "known_error": "In our tests on over 100 crystals, our DFT code's and VASP's mean charges of an element differed by 0.01 e in the median, and by about 0.3 e at most, in perchlorates, where our DFT code's match a calculation with all the electrons."}, "notes": ["Sites are numbered by element in the order of the structure's list, and are given only where an element's atoms differ by 0.05 e or more.", "A Bader charge is not an oxidation state: in a salt it's usually smaller, and in an alloy it also counts how the atoms share the space.", "Our own script averages the atoms' charges, and gives any maximum of the density on a bond between two like atoms of a non-metal or metalloid to those atoms.", "Electrons between the atoms, as in an electride, count as an atom's unless the density has a maximum there.", "The values leave out spin–orbit coupling."], "values": {"mean_charges_e": {"Ti": 1.53, "Cu": -0.16, "Au": -1.21}, "charges_of_unlike_sites_e": {"Cu1": -0.01, "Cu2": -0.3}, "mean_basin_volumes_Å3": {"Ti": 9.7, "Cu": 13.1, "Au": 20.9}}, "structure": {"cell": {"a": 6.105}, "sites": [["Ti", "4a", 0, 0, 0], ["Cu", "4b", 0.5, 0.5, 0.5], ["Cu", "4c", 0.25, 0.25, 0.25], ["Au", "4d", 0.75, 0.75, 0.75]], "relaxed_in": "r²SCAN", "starting_structure": "a calculated one from the Open Quantum Materials Database"}, "ground_state": {"method": "r²SCAN", "program": "our DFT code", "energy_above_hull_meV_per_atom": 81, "magnetic_order": "none"}, "run_times": {"this_property": ["Our DFT code, r²SCAN single point with Bader charges (4 atoms, 16×16×16 k-mesh): 21 s on 4 vCPUs (Intel Xeon)."]}}